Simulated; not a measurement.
{"formula": "Na8EuSn6", "space_group": "P2_1/m", "property": "band gap", "method": {"name": "HSE06, without phonons or spin–orbit coupling", "program": "dft", "known_error": "In our tests HSE06 closed several narrow gaps, of up to 0.3 eV, and an optical one of 0.75 eV. A zero can also be false where the real crystal has a lower symmetry."}, "notes": ["The remaining notes are on the crystal's structure and ground state.", "r²SCAN puts Eu's filled 4f levels too high, which narrows the gap of a compound of divalent Eu or closes it, and its volume can be 5% too small.", "r²SCAN can choose the wrong magnetic order in a metal."], "caution": "The crystal's structure or ground state is in some doubt; see the notes after the results.", "structure": {"cell": {"a": 12.779, "b": 5.075, "c": 15.936, "beta": 114.36}, "sites": [["Na", "2e", 0.0911, 0.25, 0.2302], ["Na", "2e", 0.114, 0.25, 0.9849], ["Na", "2e", 0.213, 0.25, 0.6211], ["Na", "2e", 0.3948, 0.25, 0.4359], ["Na", "2e", 0.4168, 0.25, 0], ["Na", "2e", 0.6771, 0.25, 0.4411], ["Na", "2e", 0.7116, 0.25, 0.191], ["Na", "2e", 0.929, 0.25, 0.6231], ["Eu", "2e", 0.3676, 0.25, 0.2051], ["Sn", "2e", 0.4644, 0.25, 0.8221], ["Sn", "2e", 0.4806, 0.25, 0.6479], ["Sn", "2e", 0.6998, 0.25, 0.9652], ["Sn", "2e", 0.7183, 0.25, 0.6783], ["Sn", "2e", 0.849, 0.25, 0.8712], ["Sn", "2e", 0.9505, 0.25, 0.434]], "relaxed_in": "r²SCAN", "starting_structure": "a calculated one from the Open Quantum Materials Database"}, "values": {"band_gap_eV": 0.0}, "ground_state": {"method": "r²SCAN", "program": "dft", "energy_above_hull_meV_per_atom": 9, "band_gap_eV": 0.0, "band_gap_with_spin_orbit_eV": 0.0, "magnetic_order": "antiferromagnetic"}, "notes_on_the_results": {"notes": ["The remaining notes are on the crystal's structure and ground state.", "The crystal's relaxation moved far from the starting structure.", "Spin–orbit coupling takes the ground state's density of states at the Fermi level from 0.17 to 0.30 per eV per atom."]}, "run_times": {"this_property": ["HSE06 single point with band energies, 2 runs (60 atoms, 4 k-points, bands at 3 k-points, spin-polarised): 4.1 to 4.8 min each on 32 vCPUs (AMD EPYC).", "PBEsol+U single point, 2 runs (60 atoms, 2 k-points, spin-polarised): 16 to 17 s each on 16 vCPUs (AMD EPYC).", "PBEsol+U search for the lowest filling of the orbitals (60 atoms, 2 k-points, spin-polarised, light settings): 3.4 min on 16 vCPUs (AMD EPYC).", "Together these used 5.8 vCPU-hours."]}}